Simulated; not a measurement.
{"formula": "BaAgNiF6", "space_group": "C2", "property": "piezoelectric response", "method": {"name": "r²SCAN+U (U = 2.4 eV on Ni), from the Berry phases and stresses of strained cells, the Born charges and the vibrations at Γ, at 0 K, with those charges from Berry phases, and with the electronic permittivity in HSE06, in its magnetic order", "program": "dft", "known_error": "In our tests of r²SCAN on three crystals like wurtzite, d₃₃ was 2 to 20% from the measured one, and a soft crystal's coefficients, or those whose electrons' and atoms' parts largely cancel, can be much further off; none of those tests was on a magnet."}, "notes": ["Perturbation theory here doesn't take r²SCAN with spin, so the electronic permittivity, on which k² and g rest in part, is HSE06's. In our tests HSE06's electronic permittivity was 5% below the measured one in MnO, and 7 to 25% below PBEsol+U's in four oxides.", "The coefficients are the independent ones of one domain, in Voigt's notation, with x along a and y in the plane of a and b. e is for a held strain, and d for a free crystal. Both change sign in the inverted crystal.", "The remaining notes are on the crystal's structure and ground state.", "r²SCAN+U can choose the wrong magnetic order, or give one to a crystal that really has none."], "caution": "Some of these results are doubtful; see the notes after them.", "structure": {"cell": {"a": 5.734, "b": 9.434, "c": 5.534, "beta": 91.91}, "sites": [["Ag", "2a", 0, 0, 0], ["Ba", "2b", 0, 0.3292, 0.5], ["Ni", "2a", 0, 0.6629, 0], ["F", "4c", 0.1307, 0.8257, 0.2051], ["F", "4c", 0.1453, 0.5272, 0.2281], ["F", "4c", 0.1995, 0.1581, 0.1872]], "relaxed_in": "r²SCAN+U (U = 2.4 eV on Ni)", "starting_structure": "a calculated one from the Alexandria database"}, "values": {"largest_longitudinal_e_C_per_m2": null, "largest_longitudinal_d_pC_per_N": null, "largest_shear_d_pC_per_N": null, "size_of_hydrostatic_d_pC_per_N": null, "largest_longitudinal_g_mV_m_per_N": null, "largest_thickness_coupling_k2_percent": null, "largest_shear_thickness_coupling_k2_percent": null, "largest_clamped_film_e31f_C_per_m2": null, "largest_harvesting_figure_GPa": null, "e_C_per_m2": null, "d_pC_per_N": null}, "ground_state": {"method": "r²SCAN+U", "program": "dft", "energy_above_hull_meV_per_atom": 63, "magnetic_order": "antiferromagnetic", "kind_of_order_is_decided_in_this_method": false}, "notes_on_the_results": {"notes": ["The numbers that follow are only as calculated, and are too unsure to count as results. A small error in the forces would change the coefficients e by more than a quarter, mostly through the vibration at 39 cm⁻¹. That vibration's kinetic energy is 73% F and 15% Ba.", "Piezoelectric stress coefficients, with x along a and y in the plane of a and b: e₁₄ = −0.08, e₁₆ = 0.49, e₂₁ = 0.15, e₂₂ = 0.22, e₂₃ = 0.18, e₂₅ = −0.03, e₃₄ = 0.01 and e₃₆ = 0.62 C/m². Strain coefficients, for a free crystal, as calculated but too unsure to count: d₁₄ = 117, d₁₆ = 456, d₂₁ = −0.2, d₂₂ = 1.6, d₂₃ = 1.7, d₂₅ = −0.3, d₃₄ = 159 and d₃₆ = 606 pC/N.", "Elastic constants, with the atoms free and no field: C₁₁ = 81.9, C₁₂ = 51.2, C₁₃ = 47.7, C₂₂ = 92.2, C₂₃ = 48.4, C₃₃ = 66.1, C₄₄ = 28.7, C₅₅ = 27.4, C₆₆ = 3.0, C₁₅ = 8.4, C₂₅ = −10.5, C₃₅ = 0.3 and C₄₆ = −7.5 GPa.", "The longitudinal e is largest in size along (x, y, z) = (0.71, 0.63, 0.32), at +0.57 C/m². Of that, −0.05 comes from the electrons with the atoms held, and +0.62 from the atoms' shifts, to which the vibration at 39 cm⁻¹ (73% F and 15% Ba, by kinetic energy) gives +0.47.", "The coupling k² of a plate's longitudinal thickness vibration is too unsure to count as a result, since a strain or a vibration is so soft that a small error in its stiffness would change it by more than a quarter. A shear thickness vibration's k² is too unsure to count as a result, since a small error in the forces would change it by more than a quarter.", "A clamped film's transverse coefficient e₃₁,f is too unsure to count as a result, since a small error in the forces would change it by more than a quarter.", "The strain coefficients d are too unsure to count one by one, since together they would change by more than a quarter with C₁₁, C₂₂, … C₆₆ each 1 GPa stiffer and the vibrations stiffer by their likely error. Most of that change comes from the elastic constants. So stiffened, the largest longitudinal d would be 37.6 pC/N, a plate's largest voltage coefficient g would be 355 mV m/N and the largest shear coefficient would be 96.6 pC/N. The hydrostatic coefficient, which is the polarisation that an equal pressure on all sides gives, is less sensitive, and is 3.1 pC/N in size. For a field along the polar axis, in whichever sense gives the larger result, the least of the three principal strain coefficients is −0.2 pC/N. That is no further from zero than its error of 0.8 pC/N, so its sign isn't settled.", "Those oversensitive figures came out as follows: the longitudinal k² 5.3%, the shear k² 80.1%, e₃₁,f 2.99 C/m², e₃₁,f²/ε 38.9 GPa, the largest longitudinal d 269.0 pC/N, a plate's largest g 933.2 mV m/N and the largest shear coefficient 697.9 pC/N.", "For comparison, the crystal was relaxed again and calculated wholly in PBEsol, with a U of 5 eV on Ag and 6.2 eV on Ni. Its volume there is 1.0% smaller. Its gap on the k-mesh is then 1.59 eV. That gives a largest longitudinal e of 0.31 C/m² and d of 15.9 pC/N, though a small error in the forces would change that d by more than a quarter. That relaxation, and any run in PBEsol with phonons or Berry phases, count in this record's times, but not in its values.", "The remaining notes are on the crystal's structure and ground state.", "The magnetic order is undecided, since the lowest states are too close to rank with confidence.", "The crystal has moments on Ag, which has no U, and in our tests on such compounds the gap in r²SCAN+U was typically a third of HSE06's."]}, "run_times": {"this_property": ["r²SCAN+U finite-difference Γ-point phonons with their ground state, 2 runs (18 atoms, spin-polarised): 29 min (72 k-points) and 73 min (300 k-points) on 16 vCPUs (Intel Xeon).", "r²SCAN+U single point with Berry-phase polarisation, 37 runs (18 atoms, spin-polarised): from 41 s (196 k-points) to 3.7 min (320 k-points) on 16 vCPUs, summing to 66 min.", "HSE06 single point (18 atoms, 36 k-points, spin-polarised): 90 s on 16 vCPUs (Intel Xeon).", "HSE06 DFPT permittivity and Born charges with their ground state (18 atoms, 36 k-points, further k-points of its own for the field's response, spin-polarised): 11 min on 32 vCPUs (Intel Xeon).", "PBEsol+U single point, 4 runs (18 atoms, spin-polarised): from 13 s (16 k-points, light settings) to 29 s (36 k-points) on 4 vCPUs (AMD EPYC), summing to 82 s.", "PBEsol+U single point (18 atoms, 128 k-points, spin-polarised): 32 s on 16 vCPUs (AMD EPYC).", "PBEsol+U search for the lowest filling of the orbitals, 2 runs (18 atoms, 8 k-points, spin-polarised, light settings): 8 to 42 s each on 4 vCPUs (AMD EPYC).", "PBEsol+U relaxation (18 atoms, 36 k-points, spin-polarised, 6 steps): 20 s on 16 vCPUs (AMD EPYC).", "PBEsol+U single point with band energies, 2 runs (18 atoms, 128 k-points, spin-polarised): 32 s (bands at 38 k-points) and 48 s (bands at 98 k-points) on 16 vCPUs (AMD EPYC).", "PBEsol+U DFPT Γ-point phonons, permittivity and Born charges with their ground state (18 atoms, 60 k-points, further k-points of its own for the field's response, spin-polarised): 3.0 min on 16 vCPUs (Intel Xeon).", "PBEsol+U single point with Berry-phase polarisation, 9 runs (18 atoms, 144 k-points, spin-polarised): 18 to 36 s each on 16 vCPUs (Intel Xeon), summing to 4.2 min.", "Together these used 53 vCPU-hours."]}}